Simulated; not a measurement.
{"formula": "CaSc2Rh3", "space_group": "P4/mmm", "property": "Bader charges", "method": {"name": "r²SCAN, with Bader's analysis of the density", "program": "our DFT code", "known_error": "In our tests on over 100 crystals, our DFT code's and VASP's mean charges of an element differed by 0.01 e in the median, and by about 0.3 e at most, in perchlorates, where our DFT code's match a calculation with all the electrons."}, "notes": ["A Bader charge is not an oxidation state: in a salt it's usually smaller, and in an alloy it also counts how the atoms share the space.", "Our own script averages the atoms' charges, and gives any maximum of the density on a bond between two like atoms of a non-metal or metalloid to those atoms.", "Electrons between the atoms, as in an electride, count as an atom's unless the density has a maximum there."], "values": {"mean_charges_e": {"Ca": 1.26, "Sc": 1.57, "Rh": -1.46}, "mean_basin_volumes_Å3": {"Ca": 12.7, "Sc": 10.1, "Rh": 24.1}}, "structure": {"cell": {"a": 3.239, "c": 10.03}, "sites": [["Ca", "1a", 0, 0, 0], ["Sc", "2g", 0, 0, 0.3385], ["Rh", "1d", 0.5, 0.5, 0.5], ["Rh", "2h", 0.5, 0.5, 0.1931]], "relaxed_in": "r²SCAN", "starting_structure": "a calculated one from the Alexandria database"}, "ground_state": {"method": "r²SCAN", "program": "our DFT code", "energy_above_hull_meV_per_atom": 3, "magnetic_order": "none"}, "run_times": {"this_property": ["Our DFT code, r²SCAN single point with Bader charges (6 atoms, 864 k-points): 14 s on 4 vCPUs (AMD EPYC)."]}}